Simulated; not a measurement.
{"formula": "Al4CO4", "space_group": "Cmc2_1", "property": "point defect", "of": {"defect": "O vacancy", "site": ["O", "4a", 0, 0.1952, 0.8448]}, "method": {"name": "r²SCAN supercell at one k-point, searched from several starting structures in PBEsol, corrected for its size, and set against HSE06's band edges", "program": "VASP 6.6.1, with our DFT code for the band edges and the permittivity, and pydefect 0.10.1 for the correction", "known_error": "Seven anion vacancies' levels were 0.6 eV from measured ones on average; formation energies were 0.5 eV off for Schottky and Frenkel pairs, nearly all in halides, and a like calculation of neutral oxygen vacancies was 0.8 eV off."}, "notes": ["The remaining notes are on the crystal's structure and ground state.", "The gap in r²SCAN is typically 20 to 30% too narrow, by our tests."], "values": {"host_band_gap_eV": 5.18, "stable_charges": [2, 1, 0, -1], "transition_levels": [{"charges": "+2/+1", "above_valence_band_eV": 1.94, "below_conduction_band_eV": 3.25}, {"charges": "+1/0", "above_valence_band_eV": 2.27, "below_conduction_band_eV": 2.92}, {"charges": "0/-1", "above_valence_band_eV": 5.1, "below_conduction_band_eV": 0.09}], "formation_energy_with_fermi_level_at_valence_band_top_eV": {"+2": -2.79, "+1": -0.85, "0": 1.41, "-1": 6.51, "-2": 12.62}, "formation_energy_with_fermi_level_in_mid_gap_eV": 1.41, "growth_for_these_energies": {"favours_the_defect": "most", "chemical_potentials_from_elements_at_0_K_eV": {"O": -5.52}, "in_equilibrium_with": ["elemental Al", "solid Al₄C₃ from the Materials Project"]}, "opposite_growth": {"chemical_potentials_from_elements_at_0_K_eV": {"O": -5.25}, "in_equilibrium_with": ["elemental C", "solid Al₂O₃ from the Materials Project"], "adds_to_formation_energy_eV": 0.27}, "unpaired_electrons": {"+2": 0, "+1": 1, "0": 0, "-1": 1}, "capture_of_a_carrier": {"charge_before": 1, "captures": "electron", "zero_phonon_line_eV": 2.92, "relaxation_energy_eV": 1.2, "mean_phonon_energy_meV": 59, "huang_rhys_factor": 20.3, "classical_barrier_to_nonradiative_capture_eV": 0.62, "emission_peak_if_radiative_eV": 1.72, "emission_width_at_300_K_eV": 0.69}}, "structure": {"cell": {"a": 5.738, "b": 8.539, "c": 9.095}, "sites": [["Al", "4a", 0, 0.0619, 0], ["Al", "4a", 0, 0.3986, 0.0804], ["Al", "8b", 0.2288, 0.3359, 0.7904], ["C", "4a", 0, 0.1952, 0.1747], ["O", "4a", 0, 0.1952, 0.8448], ["O", "4a", 0, 0.4418, 0.7008], ["O", "8b", 0.2449, 0.0652, 0.4661]], "relaxed_in": "r²SCAN", "starting_structure": "a measured one from the Crystallography Open Database"}, "ground_state": {"method": "r²SCAN", "program": "our DFT code", "energy_above_hull_meV_per_atom": 0, "magnetic_order": "none"}, "notes_on_the_results": {"notes": ["Charges from +2 to −2 were calculated, in a supercell of 72 atoms whose images lie 10.3 Å apart. There, at one mean-value k-point, away from Γ, VASP relaxed 13 defect structures with PBEsol, and then, with r²SCAN, the best at each charge that the defect held. A relaxation stops, often at its first step in the second functional, once it is predicted to gain under 4 meV more in the first or 8 meV in the second, and that gain is counted. One that runs out of steps may have up to 50 meV left. The size correction (after Kumagai and Oba) uses a static permittivity of 5.7 to 6.3 by axis. Of three sites it is on the one that is lowest at a charge of +2, by 0.14 and 0.47 eV in PBEsol. Its other charges were started only there, and on another site its levels may differ.", "Aligned by the mean electrostatic potential, HSE06's valence-band top lies 0.62 eV below r²SCAN's, and its conduction-band bottom 0.22 eV above r²SCAN's, whose gap is 4.35 eV with the supercell's settings. Unless it is said below, a deep level stays put while those edges move, so its depth changes by that edge's shift.", "At a charge of +2, its 3 nearest Al (at first 1.81 to 1.85 Å away) move about 0.5 Å outwards. At a charge of +1, with one unpaired electron, its 3 nearest Al (at first 1.81 to 1.85 Å away) move about 0.15 Å outwards. At a charge of 0, its 3 nearest Al (at first 1.81 to 1.85 Å away) move about 0.1 Å inwards. At a charge of −1, with one unpaired electron and 43% of the atoms' spin on two Al, its 3 nearest Al (at first 1.81 to 1.85 Å away) move about 0.15 Å inwards.", "At a charge of +1 the defect can capture an electron from the conduction-band bottom, which frees 2.92 eV. The atoms then move, by 2.4 amu^½ Å in mass-weighted distance, and give 1.20 eV to phonons, so the emission peaks at 1.72 eV. Of that relaxation, 0.30 eV is the correction for the cell's size, mostly for the ions' polarisation beyond it. The motion and its forces are only those within the cell. By the forces that set off that motion, the phonons' mean energy is 59 meV, and so the Huang–Rhys factor is 20. That makes the band 0.63 eV wide at half its height in the cold, and 0.69 eV at 300 K. The two states' parabolas cross 0.62 eV up, which is the classical barrier to capture without light. Any error in HSE06's gap passes into these energies. Stiff modes rule the phonons' mean energy, so the Huang–Rhys factor is a lower bound. In our tests in GaN, this method's emission peaks were 0.15 to 0.9 eV too low.", "O₂ is taken as no richer than at 1000 K and 1 bar, and all else is at 0 K. With the Fermi level less than 1.40 eV above the valence-band top its energy is below zero, so it would form until it had pushed the Fermi level back.", "At a charge of −2, where it isn't stable, the last carriers may be the band's own, which only so small a cell holds near the defect. The level (0/−1) lies inside r²SCAN's own conduction band, and would leave the gap if it moved with that edge to HSE06's. The level (0/−1) lies so near the conduction-band bottom that the charge −1 may not be stable. HSE06 often makes so wide a gap too narrow, by a few tenths of an eV or, in the widest, by over 2 eV, so levels may lie further from one edge or both than is given, and one just inside the true gap may be missed. The edges' error also passes into the formation energies of charged states, and of those with a shallow or localised carrier."]}, "run_times": {"this_property": ["Our DFT code, r²SCAN single point (18 atoms, 48 k-points): 21 s on 4 vCPUs (Intel Xeon).", "Our DFT code, HSE06 single point with band energies (18 atoms, 32 k-points, bands at 2 k-points): 55 s on 16 vCPUs (Intel Xeon).", "Our DFT code, r²SCAN single point with band energies (18 atoms, 108 k-points, bands at 4 k-points): 9 s on 4 vCPUs (AMD EPYC).", "Our DFT code, r²SCAN DFPT Γ-point phonons, permittivity and Born charges with their ground state (18 atoms, 48 k-points, further k-points of its own for the field's response): 18 s on 16 vCPUs (AMD EPYC).", "pydefect, finite-size charge corrections, 16 runs: 2 to 3 s each on 4 vCPUs (Intel Xeon), summing to 33 s.", "Its runs, timed or not, include those on the perfect crystal, and any on an element, but not those behind its hull of competing phases."]}}